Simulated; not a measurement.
{"fragment": "Mo(acac)3", "formula": "MoC15H21O6", "covered_by": "Al*, 25 in the cell, or 14.3 a nm²", "abbreviations": {"acac": "acetylacetonate, C5H7O2"}, "face": "Mo(110)", "about": "Part of a network of reactions for the thermal atomic layer deposition of Mo on itself. The slab was cut from the crystal at rev-vdW-DF2's lattice (a = 3.149 Å), and is 6.7 Å thick, with its lowest 50% of atoms held. In rev-vdW-DF2's tests of this slab with Cl, CO and an adatom, a finer k-mesh than the energies' moved an energy of adsorption by up to 0.03 eV (1.5%), a wider cell (where the site was the same) by 0.02 eV (0.8%), and more held layers by 0.02 eV (0.9%), where the percentages are of those energies' mean size. ", "method": "Plane-wave PAW DFT in our DFT code. rev-vdW-DF2 made the structures and vibrations, from starts that learned potentials proposed, and r²SCAN+rVV10, optB88-vdW and RPBE are single points on those structures. optB88-vdW is close kin to rev-vdW-DF2, so their agreement shows little. RPBE has no dispersion, so it binds large fragments too weakly, to the slab and to each other. A star marks what is adsorbed. Energies are electronic, with no zero-point energy unless they say so. PET-MAD ran with D3 dispersion. The slab is Mo100, with its lowest 50 atoms held, in a cell of 1.75 nm² by 32.5 Å, with a dipole correction. Its k-mesh is 2×2 shifted for structures and 3×3 for energies, which are extrapolated from a Gaussian smearing of 0.2 eV. Each energy had a search for lower electronic states. rev-vdW-DF2's also tested for a magnet, and the other methods have spin only where it found one. In a bond or a structure the slab's atoms are marked (s) and the layer's (l), and z is from the slab's highest atom under the layer alone. Atoms count as bonded within 1.22 times the sum of their covalent radii plus 0.1 Å, and hollows of different stacking aren't told apart. Wavenumbers are with the slab held still, so by the reduced mass the stretch of a bond to one of its atoms is too low, by up to about half where that atom is much the lighter. The layer is held still too, so the stretch of a heavy atom's bond to one of its light atoms can be several times too low. The layer serves as the surface. Its atoms stay near their places in the lowest arrangement found in which all touch the slab, and none of the slab's moves by over about 1.8 Å. Each energy is taken against that layer alone. Whatever the equation names is added to the whole layer. Whether such a layer would form, or last at a process's temperature, isn't tested here.", "the_layer_alone_in_rev-vdW-DF2": {"copies_by_their_bonds": {"Al to 3 Mo": 25}, "contacts_of_bonding_length_between_copies": {"Al–Al": 75}}, "known_errors": ["Against 9 binding energies of H, O and small molecules on Ru, Rh and Ir, derived from measurements, the mean absolute error was 0.33 eV (29% of the mean size) in rev-vdW-DF2, 0.49 (43%) in r²SCAN+rVV10, 0.33 (29%) in optB88-vdW and 0.29 (25%) in RPBE. In rev-vdW-DF2, all of them were too strong. RPBE's error is mostly that of NH₃ and two alkanes, which it binds too weakly or not at all. In rev-vdW-DF2, 7 differences between them of over 0.2 eV (0.61 on average) were 25% off, and 100% had the right sign. So rev-vdW-DF2 missed our pass mark (0.2 eV and 25%, with differences under 50% off and 85% right in sign). Trends between faces are barely tested. No measured case had a halogen, a precursor or a large ligand, or was on Mo or a compound.", "In all 26 whole reactions that were checked against tabulated enthalpies (of metal halides, carbonyls and RuO₄), all four methods put the way from the gaseous precursor to the film too far uphill, by a mean 1.6 to 1.9 eV a molecule (47% to 57% of the mean size). Their spread doesn't show this error, and how it's shared among the steps is unknown.", "That check is of clean faces. Among spectators only two values were checked, water's binding among O on Ru and CO's barrier to burning among O on Rh (with 0.44 of a layer, against the measured 0.5), and the mean absolute error was 0.18 eV (20% of the mean size) in rev-vdW-DF2, 0.33 (37%) in r²SCAN+rVV10, 0.18 (21%) in optB88-vdW and 0.27 (30%) in RPBE. These are too few for a pass.", "A lower arrangement may exist. A fragment that is no step's reactant has seldom had such a start.", "Of 161 random states and tops on covered faces, a search twice as long from another seed found one lower by over 0.1 eV for 29 (18%), by 1.12 eV at most, and only a higher one for 25. It found one for 1 of the 2 that had none.", "In 14 random cases with no spin in the narrower cells, VASP's r²SCAN+rVV10 gave the saddles' heights over their two ends within 0.008 eV of this program's on average (1.0% of their mean size), and 0.04 eV at worst."], "search": "The learned potential PET-MAD relaxed 112 starts, and then 96 changes to the lowest. The starts brought the free molecule down onto the layer, so a lower form may lie behind a barrier. Another learned potential relaxed the lowest again, with more starts. DFT relaxed 5 of the proposed structures. The given state is from one that was taken from the path of a step.", "reaction": "Mo(acac)3(g) → Mo(acac)3*", "its_energy_eV": {"clean": {"rev-vdW-DF2": -6.83, "r²SCAN+rVV10": -7.29, "optB88-vdW": -6.5, "RPBE": -1.99}}, "in_rev-vdW-DF2": {"bonded": "C to 1 Al (×2); O to 1 Al", "bonded_on_the_clean_face": "Mo to 4 Mo; H to 1 Mo (×3); C to 2 Mo; O to 1 Mo (×5); C to 1 Mo (×5); C to 3 Mo (×2)", "bonds_to_the_slab_Å": {"C8–Al(l)": [2.14], "C10–Al(l)": [2.08], "O15–Al(l)": [1.83]}, "own_bonds_Å": {"C2–C6": 1.5, "Mo1–O7": 2.09, "C6–O7": 1.27, "C6–C8": 1.44, "C8–C10": 1.52, "C10–C11": 1.53, "Mo1–O15": 2.17, "C10–O15": 1.5, "C16–C20": 1.5, "Mo1–O21": 2.05, "C20–O21": 1.29, "C20–C22": 1.4, "C22–C24": 1.4, "C24–C25": 1.5, "Mo1–O29": 2.04, "C24–O29": 1.29, "C30–C34": 1.5, "Mo1–O35": 2.07, "C34–O35": 1.29, "C34–C36": 1.41, "C36–C38": 1.4, "C38–C39": 1.5, "Mo1–O43": 2.03, "C38–O43": 1.29}, "bader_charge_e": -1.63, "bader_charges_e": {"Mo1": 2.05, "C2": 0.0, "C6": 0.78, "O7": -1.15, "C8": -0.5, "C10": -0.19, "C11": 0.02, "O15": -1.29, "C16": 0.01, "C20": 0.73, "O21": -1.14, "C22": -0.06, "C24": 0.72, "C25": 0.01, "O29": -1.16, "C30": 0.0, "C34": 0.74, "O35": -1.15, "C36": -0.05, "C38": 0.72, "C39": 0.02, "O43": -1.13}, "work_function_eV": {"the_layer_alone": 4.58, "with_it": 3.65}, "moment_of_the_cell_μB": 2.78, "structure_Å": "Mo1 0.00 0.00 5.81; C2 -2.60 -3.52 5.87; H3 -2.60 -3.63 6.97; H4 -3.50 -2.93 5.60; H5 -2.68 -4.49 5.38; C6 -1.38 -2.75 5.44; O7 -1.03 -1.78 6.18; C8 -0.67 -3.14 4.25; H9 -0.63 -4.25 4.22; C10 0.71 -2.53 4.03; C11 1.70 -2.96 5.11; H12 1.83 -4.05 5.03; H13 1.35 -2.73 6.13; H14 2.68 -2.48 4.97; O15 0.54 -1.04 3.99; C16 4.31 -0.10 6.55; H17 4.61 -0.67 5.65; H18 4.25 -0.81 7.38; H19 5.08 0.65 6.75; C20 2.96 0.52 6.30; O21 1.97 -0.31 6.28; C22 2.84 1.90 6.11; H23 3.73 2.51 6.23; C24 1.64 2.56 5.82; C25 1.56 4.06 5.86; H26 0.82 4.43 5.13; H27 1.21 4.37 6.86; H28 2.53 4.53 5.68; O29 0.53 1.96 5.53; C30 -4.14 1.45 5.77; H31 -4.56 0.61 5.18; H32 -4.84 1.73 6.56; H33 -4.04 2.29 5.06; C34 -2.79 1.08 6.31; O35 -1.94 0.63 5.45; C36 -2.53 1.25 7.68; H37 -3.35 1.64 8.29; C38 -1.33 0.97 8.33; C39 -1.19 1.19 9.81; H40 -0.96 0.23 10.31; H41 -0.34 1.86 10.01; H42 -2.10 1.62 10.26; O43 -0.28 0.50 7.76; Al(l) -1.44 -3.10 2.25; Al(l) 1.42 -3.16 2.18; Al(l) 0.59 -0.49 2.24"}, "notes": ["Mo(acac)3* is bound differently on the clean face (Mo to 4 Mo; H to 1 Mo (×3); C to 2 Mo; O to 1 Mo (×5); C to 1 Mo (×5); C to 3 Mo (×2)), so the two faces' values are of unlike states."], "run_times": ["a search for a fragment's layers with the learned potential PET-MAD (129 atoms): 884 s on 16 vCPUs (AMD EPYC).", "anneals by molecular dynamics, and relaxations with a learned potential, and not DFT (125 atoms): 42 s on one shared H100.", "relaxations with a learned potential, and not DFT, 2 runs (125 to 168 atoms): 1 to 48 s each on one shared H100.", "rev-vdW-DF2 relaxation of a slab in our DFT code, 6 runs (125 to 168 atoms): 83 to 2,619 s each on 16 vCPUs (AMD EPYC, Intel Xeon).", "rev-vdW-DF2 single point on a slab in our DFT code, with a search for lower electronic states, 2 runs (125 atoms): 103 to 883 s each on 16 vCPUs (Intel Xeon).", "a search for a fragment's poses with the learned potential PET-MAD (168 atoms): 1,853 s on 16 vCPUs (Intel Xeon).", "a run of our DFT code that needed more memory (125 atoms): 541 s on 16 vCPUs (Intel Xeon).", "rev-vdW-DF2 single point on a slab in our DFT code, with a search for lower electronic states, 2 runs (125 to 168 atoms): 602 to 781 s each on 32 vCPUs (AMD EPYC, Intel Xeon).", "r²SCAN+rVV10 single point on a slab in our DFT code, with a search for lower electronic states (125 atoms): 1,083 s on 16 vCPUs (Intel Xeon).", "optB88-vdW single point on a slab in our DFT code, with a search for lower electronic states (125 atoms): 191 s on 16 vCPUs (Intel Xeon).", "RPBE single point on a slab in our DFT code, with a search for lower electronic states (125 atoms): 181 s on 16 vCPUs (AMD EPYC).", "rev-vdW-DF2 force constants of an adsorbate by finite differences in our DFT code, 8 runs (168 atoms): 3,052 to 4,885 s each on 16 vCPUs (AMD EPYC).", "r²SCAN+rVV10 single point on a slab in our DFT code, with a search for lower electronic states (168 atoms): 385 s on 32 vCPUs (AMD EPYC).", "optB88-vdW single point on a slab in our DFT code, with a search for lower electronic states (168 atoms): 279 s on 32 vCPUs (AMD EPYC).", "RPBE single point on a slab in our DFT code, with a search for lower electronic states (168 atoms): 509 s on 32 vCPUs (Intel Xeon)."]}